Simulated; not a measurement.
{"formula": "K2Dy4Cu4S9", "space_group": "C2/m", "property": "band gap under pressure", "method": {"name": "r²SCAN, from cells of slightly less and more volume with the shape and atoms relaxed, at 0 K", "program": "our DFT code", "known_error": "In our tests of r²SCAN on nine mostly stiff crystals without moments, the gap's dE/d ln V was on average 1.0 eV from the measured one and its dE/dP 7 meV per GPa, though a soft crystal's error per GPa can be many times that; none of those tests used our PAW files with 4f in the core."}, "notes": ["With 4f held in the core, the band edges are those of the other electrons, and the real crystal may have a 4f level between them.", "The remaining notes are on the crystal's structure and ground state.", "Dy is calculated as trivalent, with its 4f electrons held in the core, so their moment and levels are left out. Its PAW file is pslibrary's, regenerated with an added f projector that was set by agreement with VASP.", "r²SCAN puts Cu's and Ag's filled d levels too high, so such a compound's gap is typically 0.6 to 1.1 eV too narrow, and can close."], "structure": {"cell": {"a": 13.679, "b": 3.932, "c": 15.844, "beta": 109.64}, "sites": [["K", "4i", 0.0283, 0, 0.7688], ["Dy", "4i", 0.2339, 0, 0.6047], ["Dy", "4i", 0.3452, 0, 0.9458], ["Cu", "4i", 0.246, 0, 0.2285], ["Cu", "4i", 0.4312, 0, 0.5389], ["S", "2a", 0, 0, 0], ["S", "4i", 0.1366, 0, 0.4248], ["S", "4i", 0.3003, 0, 0.1038], ["S", "4i", 0.349, 0, 0.7785], ["S", "4i", 0.3906, 0, 0.3733]], "relaxed_in": "r²SCAN", "starting_structure": "a measured one from the Crystallography Open Database"}, "values": {"gap_slope_with_pressure_meV_per_GPa": -39.3, "gap_slope_with_log_volume_eV": 2.4, "least_direct_gap_slope_with_log_volume_eV": 2.05, "hydrostatic_bulk_modulus_GPa": 61.0}, "ground_state": {"method": "r²SCAN", "program": "our DFT code", "energy_above_hull_meV_per_atom": 2, "band_gap_eV": 1.04, "magnetic_order_without_4f_moments": "none"}, "notes_on_the_results": {"notes": ["With 2% less and more volume (steps of 0.02 in ln V), and the shape and atoms relaxed, the pressure changes by +1.28 and −1.16 GPa, which is a bulk modulus of 61.0 GPa. Each 1% of volume changes a by 0.36%, b by 0.28% and c by 0.36%, and the angles too.", "The r²SCAN gap changes by −48 meV when squeezed and by +48 meV when stretched, so dE/d ln V is 2.40 eV and dE/dP is −39.3 meV per GPa.", "The least direct gap changes by −41 meV when squeezed and by +41 meV when stretched, so its dE/d ln V is 2.05 eV and its dE/dP is −33.6 meV per GPa."]}, "run_times": {"this_property": ["Our DFT code, r²SCAN relaxation in a fixed cell, 7 runs (19 atoms, 120 k-points): from 16 s (3 steps) to 48 s (4 steps) on 16 vCPUs, summing to 3.4 min.", "Our DFT code, r²SCAN single point with band energies, 3 runs (19 atoms, bands at 37 k-points): from 8 s (36 k-points) to 17 s (80 k-points) on 16 vCPUs, summing to 40 s.", "Together these used 66 vCPU-minutes."]}}